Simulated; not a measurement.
{"formula": "Tl2CeScTe4", "space_group": "P2/m", "property": "band gap", "method": {"name": "HSE06, without phonons or spin–orbit coupling", "program": "dft", "known_error": "We have no test on such magnets, and in our tests on 44 magnetic insulators of 3d metals HSE06 missed the measured gap by 0.7 eV on average."}, "notes": ["Whether the gap is direct is judged in the zone of the magnetic cell, which is twice as large as the crystal's primitive cell and folds its bands.", "Spin–orbit coupling, which is left out, splits a partly filled f shell, and may change this gap markedly.", "The remaining notes are on the crystal's structure and ground state.", "r²SCAN leaves the 4f electron of trivalent Ce at the Fermi level, which can make an insulator a metal. A partly filled 4f shell has several states in r²SCAN, and a calculation can end in one that is up to 0.1 eV per atom above the lowest.", "r²SCAN+rVV10 can choose the wrong magnetic order, or give one to a crystal that really has none."], "values": {"band_gap_eV": 0.76, "gap_type": "indirect", "least_direct_gap_eV": 0.94, "band_gap_with_spin_orbit_eV": null}, "structure": {"cell": {"a": 7.669, "b": 4.402, "c": 8.42, "beta": 107.32}, "sites": [["Tl", "1a", 0, 0, 0], ["Tl", "1e", 0.5, 0.5, 0], ["Ce", "1f", 0, 0.5, 0.5], ["Sc", "1g", 0.5, 0, 0.5], ["Te", "2m", 0.2583, 0, 0.7183], ["Te", "2n", 0.2817, 0.5, 0.2913]], "relaxed_in": "r²SCAN+rVV10", "starting_structure": "a calculated one from the Alexandria database"}, "ground_state": {"method": "r²SCAN+rVV10", "program": "dft", "energy_above_hull_meV_per_atom": 21, "band_gap_eV": 0.6, "band_gap_with_spin_orbit_eV": 0.5, "magnetic_order": "antiferromagnetic"}, "notes_on_the_results": {"notes": ["HSE06 with spin–orbit coupling isn't set up here for magnets. The change that the coupling makes in r²SCAN+rVV10 would leave a gap of 0.66 eV, but what it does to this partly filled shell there needn't hold in HSE06."]}, "run_times": {"this_property": ["HSE06 single point with band energies (16 atoms, 16 k-points, bands at 5 k-points, spin-polarised): 31 min on 16 vCPUs (Intel Xeon).", "HSE06 single point with band energies (16 atoms, 16 k-points, bands at 5 k-points, spin-polarised): 7.7 min on 32 vCPUs (Intel Xeon).", "PBEsol+U single point, 2 runs (16 atoms, 6 k-points, spin-polarised): 34 to 49 s each on 4 vCPUs (Intel Xeon).", "PBEsol+U search for the lowest filling of the orbitals (16 atoms, 6 k-points, spin-polarised, light settings): 2.6 min on 4 vCPUs (Intel Xeon).", "Together these used 13 vCPU-hours."]}}